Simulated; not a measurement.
{"fragment": "Ni(CH2CHCH2)Cp", "formula": "NiC8H10", "covered_by": "(Cp)*, 5 in the cell, or 3.0 a nm²", "abbreviations": {"Cp": "cyclopentadienyl, C5H5"}, "face": "NiAl(110)", "about": "Part of a network of reactions for the thermal atomic layer deposition of NiAl on itself. The slab was cut from the crystal at rev-vdW-DF2's lattice (a = 2.881 Å), and is 6.2 Å thick, with its lowest 50% of atoms held and Al and Ni outermost. In rev-vdW-DF2 it had the lowest surface energy of 8 endings of 5 low-index faces that aren't polar, each in its smallest cell, at chemical potentials midway between those of the film's equilibria with its two neighbouring solids. In rev-vdW-DF2's tests of this slab with Cl, CO and an adatom, a finer k-mesh than the energies' moved an energy of adsorption by up to 0.02 eV (1.2%), a wider cell (where the site was the same) by 0.01 eV (1.1%), and more held layers by 0.04 eV (2.9%), where the percentages are of those energies' mean size.", "method": "Plane-wave PAW DFT in our DFT code. rev-vdW-DF2 made the structures and vibrations, from starts that learned potentials proposed, and r²SCAN+rVV10, optB88-vdW and RPBE are single points on those structures. optB88-vdW is close kin to rev-vdW-DF2, so their agreement shows little. RPBE has no dispersion, so it binds large fragments too weakly, to the slab and to each other. A star marks what is adsorbed. Energies are electronic, with no zero-point energy unless they say so. PET-MAD ran with D3 dispersion. The slab is Al56Ni56, with its lowest 56 atoms held, in a cell of 1.64 nm² by 27.5 Å, with a dipole correction. Its k-mesh is 2×2 shifted for structures and 3×3 for energies, which are extrapolated from a Gaussian smearing of 0.2 eV. Each energy had a search for lower electronic states. rev-vdW-DF2's also tested for a magnet, and the other methods have spin only where it found one. In a bond or a structure the slab's atoms are marked (s) and the layer's (l), and z is from the slab's highest atom under the layer alone. Atoms count as bonded within 1.22 times the sum of their covalent radii plus 0.1 Å, and hollows of different stacking aren't told apart. Wavenumbers are with the slab held still, so by the reduced mass the stretch of a bond to one of its atoms is too low, by up to about half where that atom is much the lighter. The layer is held still too, so the stretch of a heavy atom's bond to one of its light atoms can be several times too low. The layer's copies are spectators, and whatever the equation names is added to them. Every structure has that same count, which stay whole on the slab but are arranged anew, and its energy is taken against the layer alone, as its own search arranged it, which needn't be the lowest way. What is added can squeeze the spectators into the rest of a small cell, which can cost more than on a wide face at this coverage. Only a metal atom that is added, bare or in a complex, may bond to spectators, and not if one of its ligands is their like. Any other bond to one counts as another species, and so as another step. Whether such a layer would form, or last at a process's temperature, isn't tested here.", "the_layer_alone_in_rev-vdW-DF2": {"copies_by_their_bonds": {"C to 1 Al; C to 1 Al and 1 Ni (×2); C to 1 Ni (×2)": 1, "C to 1 Al; C to 1 Al and 1 Ni; C to 1 Ni (×3)": 1, "C to 1 Ni": 1, "C to 1 Al (×2); C to 1 Ni": 1, "C to 1 Al; C to 1 Ni": 1}}, "known_errors": ["Against 9 binding energies of H, O and small molecules on Ru, Rh and Ir, derived from measurements, the mean absolute error was 0.33 eV (29% of the mean size) in rev-vdW-DF2, 0.49 (43%) in r²SCAN+rVV10, 0.33 (29%) in optB88-vdW and 0.29 (25%) in RPBE. In rev-vdW-DF2, all of them were too strong. RPBE's error is mostly that of NH₃ and two alkanes, which it binds too weakly or not at all. In rev-vdW-DF2, 7 differences between them of over 0.2 eV (0.61 on average) were 25% off, and 100% had the right sign. So rev-vdW-DF2 missed our pass mark (0.2 eV and 25%, with differences under 50% off and 85% right in sign). Trends between faces are barely tested. No measured case had a halogen, a precursor or a large ligand, or was on Mo or a compound.", "In all 26 whole reactions that were checked against tabulated enthalpies (of metal halides, carbonyls and RuO₄), all four methods put the way from the gaseous precursor to the film too far uphill, by a mean 1.6 to 1.9 eV a molecule (47% to 57% of the mean size). Their spread doesn't show this error, and how it's shared among the steps is unknown.", "That check is of clean faces. Among spectators only two values were checked, water's binding among O on Ru and CO's barrier to burning among O on Rh (with 0.44 of a layer, against the measured 0.5), and the mean absolute error was 0.18 eV (20% of the mean size) in rev-vdW-DF2, 0.33 (37%) in r²SCAN+rVV10, 0.18 (21%) in optB88-vdW and 0.27 (30%) in RPBE. These are too few for a pass.", "A lower arrangement may exist. A fragment that is no step's reactant has seldom had such a start.", "Of 161 random states and tops on covered faces, a search twice as long from another seed found one lower by over 0.1 eV for 29 (18%), by 1.12 eV at most, and only a higher one for 25. It found one for 1 of the 2 that had none.", "In 14 random cases with no spin in the narrower cells, VASP's r²SCAN+rVV10 gave the saddles' heights over their two ends within 0.008 eV of this program's on average (1.0% of their mean size), and 0.04 eV at worst."], "search": "The learned potential PET-MAD relaxed 56 starts, and then 32 changes to the lowest. The starts brought the free molecule down onto the layer or into a hole in it, or took its poses from the clean face, so a lower form may lie behind a barrier. Some were set aside, as a spectator rose out of contact with the slab (14 starts). Another learned potential relaxed the lowest again. DFT relaxed 4 of the proposed structures.", "reaction": "Ni(CH2CHCH2)Cp(g) → Ni(CH2CHCH2)(Cp)*", "its_energy_eV": {"covered": {"rev-vdW-DF2": -0.54, "r²SCAN+rVV10": -0.61, "optB88-vdW": -0.72, "RPBE": 0.38, "range": "1.10 eV, 196% of their mean size (0.18 eV without RPBE)", "signs": "differ, but only by RPBE's"}, "clean": {"rev-vdW-DF2": -0.6, "r²SCAN+rVV10": -0.67, "optB88-vdW": -0.69, "RPBE": 0.18}}, "rise_from_the_clean_face_eV": {"rev-vdW-DF2": 0.06, "r²SCAN+rVV10": 0.06, "optB88-vdW": -0.02, "RPBE": 0.2, "range": "0.22 eV, of values near zero (0.08 eV without RPBE)", "signs": "too near zero to tell"}, "in_rev-vdW-DF2": {"bonded": "it lies clear of the slab", "bonded_on_the_clean_face": "no bond to the slab", "bonds_to_the_slab_Å": "none, and the nearest contact is 3.58 Å", "own_bonds_Å": {"Ni1–C2": 1.99, "Ni1–C5": 1.92, "C2–C5": 1.42, "Ni1–C7": 1.99, "C5–C7": 1.42, "Ni1–C10": 2.07, "Ni1–C12": 2.15, "C10–C12": 1.44, "Ni1–C14": 2.14, "C12–C14": 1.41, "Ni1–C16": 2.07, "C14–C16": 1.45, "Ni1–C18": 2.1, "C10–C18": 1.43, "C16–C18": 1.42}, "bader_charge_e": -0.0, "bader_charges_e": {"Ni1": 0.56, "C2": -0.12, "C5": -0.08, "C7": -0.13, "C10": -0.13, "C12": -0.11, "C14": -0.11, "C16": -0.12, "C18": -0.1}, "work_function_eV": {"the_layer_alone": 3.87, "with_it": 3.8}, "wavenumbers_cm-1": "28 32 38 48 74 82 84 140 152 276 307 329 375 420 464 570 581 592 713 741 758 772 816 820 827 872 877 890 898 901 916 980 1002 1009 1040 1047 1106 1166 1204 1245 1328 1339 1367 1392 1427 1454 1462 3014 3015 3056 3096 3099 3100 3127 3132 3139 3156", "to_the_nearest_spectators_Å": ["H13–H(l) 2.44", "C12–H(l) 2.65", "H6–C(l) 2.76"], "structure_Å": "Ni1 0.00 0.00 5.54; C2 -0.74 -1.68 6.31; H3 -0.29 -1.79 7.31; H4 -1.82 -1.84 6.27; C5 0.05 -1.88 5.15; H6 -0.40 -2.18 4.20; C7 1.39 -1.40 5.23; H8 2.00 -1.32 4.33; H9 1.95 -1.49 6.16; C10 0.88 1.83 5.13; H11 1.92 1.94 4.85; C12 -0.23 1.68 4.22; H13 -0.16 1.66 3.13; C14 -1.40 1.52 4.99; H15 -2.41 1.36 4.61; C16 -1.02 1.59 6.38; H17 -1.71 1.51 7.22; C18 0.37 1.85 6.47; H19 0.95 1.98 7.38; H(l) 2.13 1.44 2.32; H(l) -1.31 3.73 2.94; C(l) 0.57 -2.43 1.63"}, "notes": ["Some of the clean face's values are from a cell of another width."], "run_times": ["a search for a fragment's layers with the learned potential PET-MAD (212 atoms): 7,617 s on 16 vCPUs (AMD EPYC).", "anneals by molecular dynamics, and relaxations with a learned potential, and not DFT (162 atoms): 103 s on one shared H100.", "relaxations with a learned potential, and not DFT, 2 runs (162 to 181 atoms): 2 s each on one shared H100.", "rev-vdW-DF2 relaxation of a slab in our DFT code, 8 runs (162 to 181 atoms): 268 to 2,315 s each on 16 vCPUs (AMD EPYC, Intel Xeon).", "rev-vdW-DF2 single point on a slab in our DFT code, with a search for lower electronic states, 4 runs (162 to 181 atoms): 44 to 792 s each on 16 vCPUs (AMD EPYC).", "a search for a fragment's poses with the learned potential PET-MAD (131 atoms): 911 s on 16 vCPUs (Intel Xeon).", "a search for a fragment's poses among spectators with the learned potential PET-MAD (181 atoms): 1,171 s on 16 vCPUs (AMD EPYC).", "r²SCAN+rVV10 single point on a slab in our DFT code, with a search for lower electronic states, 2 runs (162 to 181 atoms): 315 to 348 s each on 16 vCPUs (AMD EPYC).", "optB88-vdW single point on a slab in our DFT code, with a search for lower electronic states, 2 runs (162 to 181 atoms): 93 to 120 s each on 16 vCPUs (AMD EPYC).", "RPBE single point on a slab in our DFT code, with a search for lower electronic states, 2 runs (162 to 181 atoms): 85 to 123 s each on 16 vCPUs (AMD EPYC, Intel Xeon).", "rev-vdW-DF2 force constants of an adsorbate by finite differences in our DFT code, 4 runs (181 atoms): 960 to 3,394 s each on 16 vCPUs (AMD EPYC, Intel Xeon)."]}